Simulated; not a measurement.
{"formula": "Fr5AmO6", "space_group": "C2/m", "property": "magnetic ground state among collinear orders", "method": {"name": "r²SCAN", "program": "dft", "known_error": "On compounds of Ce, Yb and the actinides in our tests, it told rightly whether a magnet has a net moment or is an antiferromagnet in 29 of 41, and gave moments to 30 of 43 that have no magnetic order."}, "notes": ["The moments are spins alone, and a site's is that within a sphere whose radius is about 0.4 of its atom's shortest bond.", "A label such as O1 counts that element's sites, in the structure's order.", "The values with spin–orbit coupling rest on a further run, with no atom moved and the spins started along c. All the others leave it out.", "Nearly all the compounds of Am and Fr from which the hull is built are copies of like elements' compounds, so a missing competing phase is likelier than usual.", "A partly filled 5f shell has several states in r²SCAN, and a calculation can end in one that is up to 0.1 eV per atom above the lowest, with another gap and another ranking of the magnetic orders. In our tests against measurement, r²SCAN bound trivalent americium too weakly, by about 0.8 eV for each Am atom, and tetravalent by 0.4. So it can make americium divalent where it really isn't.", "The moments on americium are the spins alone, without the orbital moment. In trivalent americium, the usual kind, the orbital moment cancels the spin, so americium may really have no moment.", "r²SCAN puts the filled 5f levels of americium too high and the empty ones too low, so the real gap may be much wider than r²SCAN's, as it was by 1.5 to 2 eV in our tests of three dioxides."], "caution": "Some of these results are doubtful; see the notes after them.", "structure": {"cell": {"a": 7.225, "b": 12.658, "c": 6.984, "beta": 109.22}, "sites": [["Fr", "2a", 0, 0, 0], ["Fr", "4g", 0, 0.3375, 0], ["Fr", "4h", 0, 0.1665, 0.5], ["Am", "2d", 0, 0.5, 0.5], ["O", "4i", 0.3317, 0, 0.6905], ["O", "8j", 0.1727, 0.3887, 0.6766]], "relaxed_in": "r²SCAN", "starting_structure": "a guess, made by putting other elements into another crystal's structure, with its cell estimated from like compounds, by learned potentials and a fit to DFT's volumes"}, "values": {"magnetic_order": "ferromagnetic", "kind_of_order_is_decided_in_this_method": false, "net_moment_μB_per_formula_unit": 2.0, "magnetisation_T": 0.077, "site_moments_μB": {"Am": 2.49, "O1": -0.11, "O2": -0.15}, "with_spin_orbit": {"sizes_of_spin_moments_μB": {"Am": 0.22}, "net_spin_moment_μB_per_formula_unit": 0.38}, "without_it_on_the_same_k_points": {"sizes_of_spin_moments_μB": {"Am": 2.49}, "net_spin_moment_μB_per_formula_unit": 2.0}, "list_of_orders": [{"order": "parallel spins", "energy_meV_per_magnetic_atom": 0}, {"order": "spins opposed in all of the Am–Am pairs at 6.98 Å, none at 7.22 Å and none at 7.29 Å", "energy_meV_per_magnetic_atom": 0.2}, {"order": "spins opposed in none of the Am–Am pairs at 6.98 Å, all at 7.22 Å and half at 7.29 Å", "energy_meV_per_magnetic_atom": 1.0}, {"order": "spins opposed in all of the Am–Am pairs at 6.98 Å, all at 7.22 Å and half at 7.29 Å", "energy_meV_per_magnetic_atom": 1.1}]}, "ground_state": {"method": "r²SCAN", "program": "dft", "energy_above_hull_meV_per_atom": 0}, "notes_on_the_results": {"notes": ["By their coarse meshes of k-points, the list's energies can be several meV off.", "The magnetic order is undecided, since the lowest states are too close to rank with confidence. One of them has opposed spins and no net moment, and the values are for another.", "This is the lowest state found from seven collinear starts. The list's distances and energies, per Am, are from rougher runs with fewer k-points, on the structure relaxed from parallel spins. With the full k-points, and relaxed only where that promised a gain, the best other state lies 0.2 meV per Am higher. The gap depends on the order: in r²SCAN and on the same k-points, another state, with opposed spins and no net moment, has a gap that is 0.08 eV wider. In the rougher runs, an opposed order at +1.3 meV per Am has a gap in r²SCAN that is 0.14 eV wider than parallel spins'. The list leaves out further states, from +1.3 up."]}}